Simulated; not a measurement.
{"formula": "Ba2ZnTcO6", "space_group": "Fm-3m", "property": "orbital make-up of the electronic states", "method": {"name": "r²SCAN, with Löwdin's projections of the states", "program": "our DFT code", "known_error": "In our tests on 61 crystals, our DFT code and VASP agreed within 0.05 eV on a centre and 1 point on a share nine times in ten, but another choice of orbitals often changes a share by 10 to 60% of itself, and typically moves a centre by 0.1 eV, or by 0.3 for an early metal's d and 0.7 for a metal's p."}, "notes": ["Our DFT code projects the states on free atoms' orbitals, made orthogonal by Löwdin's method, and our own script averages over energy, so counts and shares are approximate.", "A shell's centre is the mean energy of the middle 80% of its filled states, over all its element's atoms, and its marks are the means around their 10% and 90% points. Its count includes its share of the bonds, so a formally empty shell has one too.", "What a shell has below the lowest energy that is counted, as in the 2s bands of N, O and F, is left out, so its count can be short.", "In our tests against measurement (in arXiv:1505.05245 and arXiv:2007.11150), r²SCAN put the d states of Zn and Cd 1.6 to 3.2 eV too high.", "Energies are from the Fermi level, and states are counted down to −12 eV, or −17 for Ba 5p and Zn 3d. A shell may have gaps between its marks, so its centre is a mean and needn't be a level. Weight in a distant band can pull a mark far out, and the centre too.", "Densities of states are of both spins, and are converged to about 5%, except beside narrow peaks and in dips. Those at the Fermi level are averaged over about 0.1 eV, so beside a steep edge they take in its tail.", "The rest of the states lies in shells that aren't named, such as most elements' outer s, or in no orbital, as between the atoms. Most metals' empty p shells aren't projected on, so their neighbours' counts and shares take in part of that weight.", "The empty d shell of Ba is projected on for the shares, and not for the counts.", "The d shell of Ba is wide enough to take in part of the neighbours' states, so its weight at the Fermi level can be too high.", "These states are calculated without spin–orbit coupling, which would split Ba 5p.", "The remaining notes are on the crystal's structure and ground state.", "Without a U, r²SCAN can turn an insulating oxide or halide with moments into a metal.", "r²SCAN can give a metal moments that are too large, or that the real one lacks, and can choose the wrong order."], "caution": "The crystal's structure or ground state is in some doubt; see the notes after the results.", "structure": {"cell": {"a": 8.08}, "sites": [["Ba", "8c", 0.25, 0.25, 0.25], ["Zn", "4a", 0, 0, 0], ["Tc", "4b", 0.5, 0.5, 0.5], ["O", "24e", 0.2621, 0, 0]], "relaxed_in": "r²SCAN", "starting_structure": "a calculated one from the Open Quantum Materials Database"}, "values": {"filled_shells": {"Ba 5p": {"electrons_per_atom": 5.9, "centre_eV": -11.84, "lower_mark_eV": -12.2, "upper_mark_eV": -10.4}, "Zn 3d": {"electrons_per_atom": 9.9, "centre_eV": -6.02, "lower_mark_eV": -6.9, "upper_mark_eV": -3.9}, "Tc 4d": {"electrons_per_atom": 4.4, "centre_eV": -5.47, "lower_mark_eV": -7.2, "upper_mark_eV": -1.3}, "O 2p": {"electrons_per_atom": 5.1, "centre_eV": -3.63, "lower_mark_eV": -6.6, "upper_mark_eV": -2.0}}, "states_at_the_fermi_level_per_eV_per_atom": 0.44, "mean_states_per_eV_per_atom_in_ranges_from_the_fermi_level": {"−1.5 to 0 eV": 0.067, "−0.3 to 0 eV": 0.29, "0 to 0.3 eV": 0.55, "0 to 1.5 eV": 0.33}, "shares_at_the_fermi_level_percent": {"Tc 4d": 51, "O 2p": 41, "Ba 5d": 4, "the rest": 3}, "states_at_the_fermi_level_per_eV_per_atom_of_its_element": {"Ba 5d": 0.09, "Zn 3d": 0.013, "Tc 4d": 2.26, "O 2p": 0.3}}, "ground_state": {"method": "r²SCAN", "program": "our DFT code", "energy_above_hull_meV_per_atom": 0, "magnetic_order": "ferromagnetic"}, "notes_on_the_results": {"notes": ["Within 1.5 eV of the Fermi level the density of states, per eV and atom and averaged over about 0.1 eV, is highest (0.62) at +0.10 eV. It stays above half of that from −0.18 to +0.33 eV. Unaveraged, it is under 0.002, as in a gap or a very light band, from about −1.68 to −0.48 eV.", "The remaining notes are on the crystal's structure and ground state.", "The Tc ions lie on a symmetry axis and, by a rough count from the net moment, may have their d level partly filled. Uniform strains that split it led to no clearly lower state, but no run started from a Jahn–Teller distortion that alternates from ion to ion. So r²SCAN could have missed a gap that needs such a distortion, or an order of the orbitals or charges."]}, "run_times": {"this_property": ["Our DFT code, r²SCAN single point with density of states, 2 runs (10 atoms, 8×8×8 k-mesh, 14×14×14 k-mesh for the density of states, spin-polarised): 13 to 23 s each on 16 vCPUs (Intel Xeon).", "Of these, the runs added for the analysis of the shells (methods run: r²SCAN) used 6.1 vCPU-minutes.", "Of these, the runs added for the analysis of the Fermi level (methods run: r²SCAN) used 3.5 vCPU-minutes.", "A calculation may also rest on runs that weren't added for it."]}}